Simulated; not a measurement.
{"title": "CCl₄ breaking its C–Cl bond, on bare tetragonal SrTiO₃(001), TiO₂-ended", "sort": "an etchant's dissociation", "process": "chemical etching, by neutral molecules or atoms in a vacuum, with no ions, light or solvent", "equation": "the surface + CCl₄(g) → CCl₃ (on 2 Ti) + Cl (on 1 Ti), where the CCl₃ is held only through its Cl, with no bond from its C to the surface", "notation": "A star marks an atom that is bound to the rest of the solid, a dot a dangling bond, and (g) one molecule or atom in the gas.", "surface": "bare tetragonal SrTiO₃(001), TiO₂-ended.", "molecules": ["CCl₄, carbon tetrachloride"], "series": [{"series": "A molecule breaks one of its bonds on a bare surface (the surface: bare tetragonal SrTiO₃(001), TiO₂-ended)", "what_changes": "the etchant", "here": "CCl₄"}, {"series": "A molecule breaks one of its bonds on a bare surface (the etchant: CCl₄)", "what_changes": "the surface and its site", "here": "bare tetragonal SrTiO₃(001), TiO₂-ended"}], "method": {"slab": "The slab was cut from the bulk crystal, with 5 planes, of which the lowest 2 are held. Its back is bare and relaxed. For this record DFT relaxed all but the 40 held atoms of the slab's 104 (Sr₁₆Ti₂₄O₆₄), in a periodic cell of 11.00 by 11.00 Å at 90° (1.21 nm²) that is 25 Å high.", "dft": "Plane-wave PAW DFT, with a cutoff of 540 eV (around which the plane waves fade out), a 2×2 mesh of k-points shifted from Γ by 0.5 and 0.5 of a step, Gaussian smearing of 0.01 eV and a dipole correction. Each gas is one molecule in a box, at the same cutoff. Structures were converged on r²SCAN+rVV10's own forces, to 0.03 eV/Å unless a doubt says otherwise, by our optimiser, in which a learned potential only chooses the next point. Each energy is then a single point with a search for lower electronic states, magnetic ones included. The values in HSE06-D3(BJ), rev-vdW-DF2 and RPBE are such single points on r²SCAN+rVV10's structures, and not those methods' own minima or saddles. RPBE has no dispersion term, so can put a state that dispersion binds, as it does a large adsorbed molecule, far too high.", "search": "Paths were searched with the potential PET-MAD (PET-MAD-S 1.6, learned from r²SCAN without spin), with D3(BJ) added. From 2 choices of reacting atoms it relaxed 94 poses with the bonds half made, tried to climb from 2 of them to saddles, and drove the bonds from 10 other starts, and found 10 paths, repeats included. 4 of the lowest paths were then tried in DFT. The record gives one that runs downhill from the gas if there is one, and otherwise the lowest, preferring those without side reactions. Each saddle has a negative curvature in DFT, and was followed down on both sides. A lower path, or another reaction altogether, may exist. Any barrier between the gas and the path's start wasn't searched for in DFT. Beside those counts, a second search from 20 new starts, with another learned potential, offered DFT two further paths. The lowest product was sought from poses of the whole gas, and then by 640 relaxations in another learned potential, with the fragments set down at random sites or as in like cases' products. DFT relaxed 2 of the forms that those searches gave. The times that are listed leave out those searches' runs on the potentials.", "zero_point_terms": "They are harmonic, from the vibrations of 14 atoms at and around the reacting bonds, with all the others held.", "warnings": "The optimiser's points go through the program's interface for dynamics, which can warn of a trajectory's energy whenever the search jumps to an unrelated structure. A real change of electronic state at a given structure shows against its single point, and is then listed as a doubt."}, "known_errors": ["This sort of step hasn't been checked against measurements. Where 17 saddles from the same search were set against experiments, mostly for small molecules on silicon and metals, r²SCAN+rVV10's energy from the gas was off by 0.38 eV on average (70% of their mean size), and too low in 16.", "In a random 44 steps with a whole barrier, a harder search from another seed moved that by a mean 0.04 eV (3%), and lowered no highest saddle by over 0.05 eV, but in two it found only a barrier 0.3 or 0.5 eV (5 or 48%) higher. Of eight with a partial or stray path, it lowered one by 1.05 eV (75% of those barriers' mean). Of 11 with no barrier, it gave a saddle in one. ", "Energies are electronic ones, extrapolated to no smearing, with no zero-point, thermal or entropy terms and no spin–orbit coupling. They hold for this slab and coverage, and the slab's size wasn't varied for this case.", "The usual search tries only some starts, at nearby pairs of sites, so for a dissociation it can miss a much easier route, such as an attack from another side or by a farther atom."], "doubts": ["This slab is the plain cut of the crystal's low-temperature form, and leaves out any reconstruction of the real face.", "Some of these results are doubtful; see the notes after them."], "reacting_bonds": {"mechanism_searched": "One C–Cl bond parts. The halves were drawn towards open atoms of the surface, but are free to end anywhere, or to part further.", "site_and_mechanism": "with Cl drawn to Ti and C to O", "bonds_to_break": ["Cl106–C105"], "pairs_that_the_search_drew_together": ["Ti81–Cl106", "O93–C105"]}, "outcome": "One saddle was found on the path. The lowest product found with no other bond of the gas parted is CCl₃ (on 1 O and 2 Ti) + Cl (on 1 Ti).", "values": [{"quantity": "barrier", "definition": "The energy of the saddle less that of the path's start.", "eV": {"r²SCAN+rVV10": 1.06, "HSE06-D3(BJ)": 1.76, "rev-vdW-DF2": 1.0, "RPBE": 0.73}, "agreement": "The slab's 3 methods with dispersion span 0.76 eV, or 72% of r²SCAN+rVV10's value.", "zero_point_term_to_add_eV": {"r²SCAN+rVV10": -0.06}}, {"quantity": "saddle's energy from the gas", "definition": "The energy of the saddle less that of the reactants apart. It's negative where the saddle lies below the gas's level.", "eV": {"r²SCAN+rVV10": 0.36, "HSE06-D3(BJ)": 0.94, "rev-vdW-DF2": 0.45, "RPBE": 1.05}, "agreement": "The slab's 3 methods with dispersion agree on the sign, and span 0.58 eV, or 161% of r²SCAN+rVV10's value. RPBE, without dispersion, has the same sign as r²SCAN+rVV10.", "zero_point_term_to_add_eV": {"r²SCAN+rVV10": -0.04}}, {"quantity": "reverse barrier", "definition": "The energy of the saddle less that of the path's end.", "eV": {"r²SCAN+rVV10": 0.11, "HSE06-D3(BJ)": 0.11, "rev-vdW-DF2": 0.05, "RPBE": -0.05}, "agreement": "The slab's 3 methods with dispersion span 0.06 eV, or 55% of r²SCAN+rVV10's value. RPBE, without dispersion, has the opposite sign to r²SCAN+rVV10.", "zero_point_term_to_add_eV": {"r²SCAN+rVV10": -0.01}}, {"quantity": "largest rise", "definition": "Each method's own largest rise from one state to a later one, between the reactants and the products, among the states that it calculated. In r²SCAN+rVV10 it's from the path's start to the saddle.", "eV": {"r²SCAN+rVV10": 1.06, "HSE06-D3(BJ)": 1.76, "rev-vdW-DF2": 1.0, "RPBE": 1.11}, "agreement": "The slab's 3 methods with dispersion span 0.76 eV, or 72% of r²SCAN+rVV10's value.", "zero_point_term_to_add_eV": {"r²SCAN+rVV10": -0.06}}, {"quantity": "adsorption energy", "definition": "The energy of the path's start less that of the reactants apart. It's negative where the gas binds, before it reacts. Only places near the reacting sites were searched.", "eV": {"r²SCAN+rVV10": -0.7, "HSE06-D3(BJ)": -0.82, "rev-vdW-DF2": -0.55, "RPBE": 0.33}, "agreement": "The slab's 3 methods with dispersion agree on the sign, and span 0.27 eV, or 39% of r²SCAN+rVV10's value. RPBE, without dispersion, has the opposite sign to r²SCAN+rVV10.", "zero_point_term_to_add_eV": {"r²SCAN+rVV10": 0.02}}, {"quantity": "reaction energy", "definition": "The energy of the path's end less that of the reactants apart. It's negative where the step releases energy. The product is the minimum in which this path ends, and may not be the lowest.", "eV": {"r²SCAN+rVV10": 0.24, "HSE06-D3(BJ)": 0.83, "rev-vdW-DF2": 0.4, "RPBE": 1.11}, "agreement": "The slab's 3 methods with dispersion agree on the sign, and span 0.59 eV, or 246% of r²SCAN+rVV10's value. RPBE, without dispersion, has the same sign as r²SCAN+rVV10.", "zero_point_term_to_add_eV": {"r²SCAN+rVV10": -0.03}}, {"quantity": "reaction energy to the lowest product found", "definition": "The energy of the same bond's splitting, to the lowest product of a separate search over sites and conformers, which a learned potential proposed and DFT relaxed. No path to that product was calculated. This case's series take this value. In it C105 is bonded to O89, Cl108, Cl107 and Cl109; Cl106 is bonded to Ti88. The lowest product also has Sr65–O89 parted, which its energy includes.", "eV": {"r²SCAN+rVV10": -2.87, "HSE06-D3(BJ)": -3.06, "rev-vdW-DF2": -2.52, "RPBE": -1.46}, "agreement": "The slab's 3 methods with dispersion agree on the sign, and span 0.54 eV, or 19% of r²SCAN+rVV10's value. RPBE, without dispersion, has the same sign as r²SCAN+rVV10."}], "rate_constants": {"about": "log₁₀ of rates in s⁻¹ over one saddle at one site, by harmonic transition-state theory. Each takes its method's energies, and r²SCAN+rVV10's quantum vibrations of the atoms that the zero-point terms cover, with those under 50 cm⁻¹ raised to that. The spread is that of the methods with dispersion. It isn't the whole error, since tunnelling, other paths, anharmonic motion and the other atoms' entropy are left out. None is given where a barrier is too low for the theory, or from a molecule that the method binds by under 3kT. They haven't been checked against measurements, and aren't rates of growth or etching.", "tables": [{"of": "From the gas over the saddle. It's for a free site and an ideal gas at 1 Torr, and holds while adsorbed molecules mostly desorb again. None is given where they would mostly fill the site.", "rates": [{"celsius": 25, "log10_per_second": {"r²SCAN+rVV10": -3.9, "HSE06-D3(BJ)": null, "rev-vdW-DF2": -5.6, "RPBE": -15.7}}, {"celsius": 250, "log10_per_second": {"r²SCAN+rVV10": -1.0, "HSE06-D3(BJ)": -6.6, "rev-vdW-DF2": -1.9, "RPBE": -7.7}, "spread_in_decades": 5.6}, {"celsius": 600, "log10_per_second": {"r²SCAN+rVV10": 0.8, "HSE06-D3(BJ)": -2.6, "rev-vdW-DF2": 0.2, "RPBE": -3.2}, "spread_in_decades": 3.4}]}, {"of": "From the path's start over the saddle. The molecule can desorb instead, so this doesn't rank gases by how readily they react.", "rates": [{"celsius": 25, "log10_per_second": {"r²SCAN+rVV10": -3.7, "HSE06-D3(BJ)": -15.6, "rev-vdW-DF2": -2.8, "RPBE": null}, "spread_in_decades": 12.8}, {"celsius": 250, "log10_per_second": {"r²SCAN+rVV10": 3.9, "HSE06-D3(BJ)": -2.9, "rev-vdW-DF2": 4.4, "RPBE": null}, "spread_in_decades": 7.3}, {"celsius": 600, "log10_per_second": {"r²SCAN+rVV10": 7.9, "HSE06-D3(BJ)": 3.9, "rev-vdW-DF2": 8.2, "RPBE": null}, "spread_in_decades": 4.3}]}, {"of": "Backwards from the path's end over the saddle.", "rates": [{"celsius": 25, "log10_per_second": {"r²SCAN+rVV10": 10.8, "HSE06-D3(BJ)": 10.8, "rev-vdW-DF2": 11.8, "RPBE": null}, "spread_in_decades": 1.0}, {"celsius": 250, "log10_per_second": {"r²SCAN+rVV10": 11.6, "HSE06-D3(BJ)": 11.6, "rev-vdW-DF2": null, "RPBE": null}}, {"celsius": 600, "log10_per_second": {"r²SCAN+rVV10": 12.1, "HSE06-D3(BJ)": 12.1, "rev-vdW-DF2": null, "RPBE": null}}]}]}, "notes": ["HSE06-D3(BJ)'s values are less sure, since the program warned of the saddle and the path's end (gap may close)."], "states": {"about": "All of these are r²SCAN+rVV10's, unless a key names another method. An atom's number is its place in the cell, and a bonded neighbour is any atom within about 1.3 times the sum of the covalent radii, which at a saddle can be a mere contact. Energies count from the surface before the step, with any arriving gas far away. An imaginary wavenumber is from DFT's curvature along a direction that the optimiser's model gave, so its size is a lower limit. Atoms' moments are Hirshfeld's. A slab's gap and edges are those of the whole thin slab at its k-points, surface states and underside included, so they aren't the material's own. Those points omit Γ, so they can overstate even the slab's gap, and serve only to compare states. Where a molecule has no bound empty level, its LUMO is a state of its box. The dipole is the whole cell's, and is positive where its positive end is on top.", "in_order": [{"state": "the surface before the step", "is": "a minimum", "bonded_neighbours_Å": {"Ti81": "O89 1.85, O77 1.85, O101 1.86, O97 2.04, O93 2.05", "O93": "Ti88 1.85, Ti81 2.05, Sr71 2.63, Sr66 2.70"}, "bader_charges_e": {"Ti81": 2.29, "O93": -1.25}, "gap_eV": {"r²SCAN+rVV10": 1.88, "HSE06-D3(BJ)": 3.03}, "band_edges_from_the_vacuum_eV": {"r²SCAN+rVV10": {"highest_filled": -5.65, "lowest_empty": -3.76}, "HSE06-D3(BJ)": {"highest_filled": -6.31, "lowest_empty": -3.28}}, "dipole_e_Å": 0.0}, {"state": "the arriving gas", "is": "a molecule of CCl₄", "lengths_Å": {"Cl106–C105": 1.77}, "bonded_neighbours_Å": {"C105": "Cl107 1.77, Cl108 1.77, Cl109 1.77, Cl106 1.77", "Cl106": "C105 1.77"}, "bader_charges_e": {"C105": 0.54, "Cl106": -0.13}, "homo_lumo_gap_eV": {"r²SCAN+rVV10": 5.31, "HSE06-D3(BJ)": 6.55}}, {"state": "the path's start", "is": "a minimum", "energy_eV": -0.7, "lengths_Å": {"Cl106–C105": 1.8, "Ti81–Cl106": 2.91, "O93–C105": 3.42}, "bonded_neighbours_Å": {"Ti81": "O89 1.84, O97 1.85, O77 1.87, O101 2.05, O93 2.06, Cl106 2.91", "O93": "Ti88 1.85, Ti81 2.06, Sr66 2.58, Sr71 2.66", "C105": "Cl109 1.74, Cl108 1.77, Cl106 1.80, Cl107 1.80", "Cl106": "C105 1.80, Ti81 2.91"}, "bader_charges_e": {"Ti81": 2.28, "O93": -1.24, "C105": 0.53, "Cl106": -0.16, "sum over the atoms from the gas": 0.0}, "gap_eV": {"r²SCAN+rVV10": 1.89, "HSE06-D3(BJ)": 3.04}, "dipole_e_Å": 0.18, "other_bonds_since_the_reactants": "Ti88–Cl107 formed"}, {"state": "the saddle", "is": "a saddle", "energy_eV": 0.36, "lengths_Å": {"Cl106–C105": 3.4, "Ti81–Cl106": 2.28, "O93–C105": 3.86}, "imaginary_wavenumber_per_cm": 36, "bonded_neighbours_Å": {"Ti81": "O89 1.86, O97 1.86, O93 2.10, O101 2.10, O77 2.17, Cl106 2.28", "O93": "Ti88 1.82, Ti81 2.10, Sr66 2.59, Sr71 2.64", "C105": "Cl108 1.69, Cl109 1.70, Cl107 1.72", "Cl106": "Ti81 2.28"}, "bader_charges_e": {"Ti81": 2.3, "O93": -1.2, "C105": 0.44, "Cl106": -0.63, "sum over the atoms from the gas": -0.53}, "moments_muB": {"cell": 0.25, "C105": 0.52, "Cl108": 0.13, "Cl109": 0.12, "Cl107": 0.11}, "gap_eV": {"r²SCAN+rVV10": 0.01, "HSE06-D3(BJ)": 0.08}, "dipole_e_Å": -0.13, "other_bonds_since_the_reactants": "Ti88–Cl107 formed"}, {"state": "the path's end", "is": "a minimum", "energy_eV": 0.24, "lengths_Å": {"Cl106–C105": 3.83, "Ti81–Cl106": 2.27, "O93–C105": 3.84}, "bonded_neighbours_Å": {"Ti81": "O89 1.86, O97 1.87, O93 2.09, O101 2.10, O77 2.17, Cl106 2.27", "O93": "Ti88 1.83, Ti81 2.09, Sr66 2.59, Sr71 2.64", "C105": "Cl108 1.69, Cl107 1.72, Cl109 1.73", "Cl106": "Ti81 2.27"}, "bader_charges_e": {"Ti81": 2.31, "O93": -1.2, "C105": 0.43, "Cl106": -0.63, "sum over the atoms from the gas": -0.59}, "moments_muB": {"cell": -2.0, "C105": -0.57, "Cl108": -0.16, "Cl107": -0.12, "Cl109": -0.11}, "gap_eV": {"r²SCAN+rVV10": 0.02, "HSE06-D3(BJ)": 0.12}, "dipole_e_Å": -0.2, "other_bonds_since_the_reactants": "Ti82–Cl109 and Ti88–Cl107 formed"}]}, "structures": {"about": "Positions in Å of the reacting groups and the atoms that hold them, with the vacuum along +z. The minima and saddles are r²SCAN+rVV10's. The slab is periodic in its plane, so two bonded atoms may be printed a cell apart.", "the path's start": "Sr66 2.74 5.46 11.94; Sr71 5.49 2.71 11.95; O77 2.72 2.74 11.85; Ti81 2.74 2.67 13.72; Ti82 2.75 8.18 13.69; Ti88 5.50 5.42 13.71; O89 1.36 1.44 13.82; O93 4.13 4.18 13.70; O97 4.11 1.41 13.78; O101 1.37 4.19 13.76; C105 3.71 4.61 17.07; Cl106 3.36 2.93 16.55; Cl107 5.38 5.05 16.55; Cl108 3.68 4.65 18.84; Cl109 2.56 5.71 16.38", "the saddle": "Sr66 2.74 5.41 11.93; Sr71 5.45 2.71 11.95; O77 2.75 2.76 11.83; Ti81 2.74 2.64 13.99; Ti82 2.75 8.18 13.69; Ti88 5.48 5.41 13.71; O89 1.37 1.41 13.74; O93 4.15 4.17 13.71; O97 4.11 1.39 13.74; O101 1.35 4.18 13.71; C105 3.97 5.88 17.17; Cl106 2.75 2.84 16.26; Cl107 5.53 5.92 16.47; Cl108 3.85 5.17 18.70; Cl109 2.88 7.13 16.81", "the path's end": "Sr66 2.74 5.41 11.94; Sr71 5.45 2.71 11.94; O77 2.74 2.77 11.82; Ti81 2.75 2.63 13.99; Ti82 2.74 8.18 13.71; Ti88 5.48 5.41 13.72; O89 1.37 1.41 13.73; O93 4.15 4.16 13.72; O97 4.12 1.39 13.72; O101 1.35 4.18 13.73; C105 3.47 6.47 16.71; Cl106 2.79 2.72 16.26; Cl107 5.06 5.82 16.55; Cl108 2.49 5.79 17.91; Cl109 3.29 8.16 16.45"}, "notes_on_the_results": {"doubts": ["The total spin changes between the saddle and the path's end. The crossing between the spin states wasn't calculated, and may lie higher or slow the step.", "At the saddle none of the step's own bonds is clearly forming or breaking: each is either well beyond a bond's length or little changed by the unstable mode, in which Cl109 moves most. So it's either a very loose saddle or that of another motion on the way, such as a group's turning. Values that rest on it are this path's, and a better path may lie lower."]}, "run_times": ["search for the step's paths with the learned potential PET-MAD and D3(BJ) (109 atoms): 2,177 s on 16 vCPUs (Intel Xeon).", "starts for a second search with the learned potential PET-MAD and D3(BJ) (109 atoms): 768 s on 8 vCPUs (AMD EPYC).", "searches for saddles and their ends with a learned potential, and not DFT (109 atoms): 193 s on one shared H100.", "single points on a second search's paths with the learned potential PET-MAD and D3(BJ) (109 atoms): 112 s on 4 vCPUs (AMD EPYC).", "r²SCAN+rVV10 relaxation, with the learned potential PET-MAD choosing the steps, 5 runs (104 to 109 atoms): 78 to 141 s each on 16 vCPUs (AMD EPYC, AMD EPYC 9755, Intel Xeon, Intel Xeon 6975P-C).", "r²SCAN+rVV10 single point, with a search for lower electronic states, 12 runs (104 to 109 atoms): 260 to 1,594 s each on 16 vCPUs (AMD EPYC, AMD EPYC 9755, Intel Xeon, Intel Xeon 6975P-C).", "r²SCAN+rVV10 relaxation of a molecule in the DFT code, with the learned potential PET-MAD choosing the steps (5 atoms): 26 s on 8 vCPUs (AMD EPYC).", "r²SCAN+rVV10 single point of a molecule in the DFT code, with a search for lower electronic states (5 atoms): 29 s on 8 vCPUs (AMD EPYC).", "r²SCAN+rVV10 search for saddles and their ends in the DFT code, with the learned potential PET-MAD choosing the steps, 2 runs (109 atoms): 22,634 to 25,544 s each on 16 vCPUs (AMD EPYC, Intel Xeon).", "rev-vdW-DF2 single point, with a search for lower electronic states, 2 runs (104 to 109 atoms): 107 to 221 s each on 16 vCPUs (AMD EPYC, AMD EPYC 9755).", "RPBE single point, with a search for lower electronic states, 2 runs (104 to 109 atoms): 116 to 374 s each on 16 vCPUs (Intel Xeon, Intel Xeon Platinum 8259CL).", "HSE06-D3(BJ) single point, with a search for lower electronic states (109 atoms): 41 s on one H100.", "ωB97M-V single point, with a search for lower electronic states (109 atoms): 80 s on one H100.", "rev-vdW-DF2 single point of a molecule in the DFT code, with a search for lower electronic states (5 atoms): 22 s on 8 vCPUs (AMD EPYC).", "RPBE single point of a molecule in the DFT code, with a search for lower electronic states (5 atoms): 11 s on 8 vCPUs (AMD EPYC).", "HSE06-D3(BJ) single point of a molecule in the DFT code, with a search for lower electronic states (5 atoms): 22 s on 8 vCPUs (AMD EPYC).", "HSE06-D3(BJ) single point, with a search for lower electronic states (104 atoms): 2,440 s on 16 vCPUs (Intel Xeon).", "rev-vdW-DF2 single points on 3 structures in the DFT code, with a search for lower electronic states (109 atoms): 773 s on 16 vCPUs (AMD EPYC).", "RPBE single points on 3 structures in the DFT code, with a search for lower electronic states (109 atoms): 1,504 s on 16 vCPUs (Intel Xeon).", "HSE06-D3(BJ) single points on 3 structures in the DFT code, with a search for lower electronic states (109 atoms): 110 s on one H100.", "r²SCAN+rVV10 force constants by finite differences in the DFT code, 4 runs (104 to 109 atoms): 861 to 11,157 s each on 16 vCPUs (AMD EPYC, Intel Xeon).", "r²SCAN+rVV10 force constants by finite differences in the DFT code (5 atoms): 99 s on 8 vCPUs (AMD EPYC)."]}